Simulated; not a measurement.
{"formula": "C12H11N5O2S", "space_group": "Pc", "property": "spin–orbit splittings at the band edges", "method": {"name": "r²SCAN with spin–orbit coupling", "program": "dft", "known_error": "In our tests on 11 semiconductors with no atom heavier than tellurium, r²SCAN's split-off energies were typically 5% under the measured ones (in Carrier and Wei, arXiv:cond-mat/0403409), while its gaps are usually too narrow, and its spin splittings have had only one test against measurement (Sakano et al., arXiv:1205.3005)."}, "notes": ["The bands, and so the gap, were made self-consistent with spin–orbit coupling, with no atom moved."], "caution": "The crystal's structure or ground state is in some doubt; see the notes after the results.", "structure": {"cell": {"a": 7.097, "b": 8.888, "c": 10.066, "beta": 105.77}, "sites": [["C", "2a", 0, 0.0115, 0], ["C", "2a", 0.0085, 0.1364, 0.9169], ["C", "2a", 0.262, 0.3111, 0.8763], ["C", "2a", 0.6292, 0.3928, 0.1743], ["C", "2a", 0.6754, 0.0903, 0.7844], ["C", "2a", 0.6692, 0.0313, 0.3706], ["C", "2a", 0.7653, 0.3036, 0.1326], ["C", "2a", 0.8443, 0.1754, 0.8089], ["C", "2a", 0.83, 0.0708, 0.4785], ["C", "2a", 0.8468, 0.4386, 0.3848], ["C", "2a", 0.9493, 0.2871, 0.223], ["C", "2a", 0.9936, 0.3576, 0.351], ["H", "2a", 0.0589, 0.2175, 0.1969], ["H", "2a", 0.1372, 0.3454, 0.4226], ["H", "2a", 0.1268, 0.0213, 0.5819], ["H", "2a", 0.2551, 0.2173, 0.0562], ["H", "2a", 0.3687, 0.5045, 0.1215], ["H", "2a", 0.4888, 0.4604, 0.8952], ["H", "2a", 0.5471, 0.121, 0.7028], ["H", "2a", 0.7254, 0.2497, 0.0324], ["H", "2a", 0.8239, 0.1673, 0.5421], ["H", "2a", 0.8482, 0.2745, 0.7478], ["H", "2a", 0.8725, 0.4915, 0.4856], ["O", "2a", 0.3662, 0.1028, 0.2372], ["O", "2a", 0.4737, 0.2053, 0.4393], ["N", "2a", 0.1778, 0.2233, 0.9549], ["N", "2a", 0.4073, 0.4007, 0.9487], ["N", "2a", 0.4415, 0.4167, 0.0905], ["N", "2a", 0.4927, 0.1192, 0.3483], ["N", "2a", 0.6675, 0.4568, 0.2994], ["S", "2a", 0.2018, 0.3077, 0.7031]], "relaxed_in": "r²SCAN+rVV10", "starting_structure": "a measured one from the Crystallography Open Database"}, "values": {"r²SCAN_gap_without_the_coupling_eV": 1.74, "r²SCAN_gap_with_the_coupling_eV": 1.74, "valence_top_at": "Γ", "conduction_bottom_at": "Γ", "valence_spin_splitting_meV": 0, "valence_spin_splitting_coefficient_α_eV_Å": "under 0.05", "conduction_spin_splitting_meV": 0, "conduction_spin_splitting_coefficient_α_eV_Å": "under 0.05"}, "ground_state": {"method": "r²SCAN+rVV10", "program": "dft", "energy_above_hull_meV_per_atom": 323, "magnetic_order": "none"}, "notes_on_the_results": {"notes": ["Without the coupling, neither edge is a threefold level that lies clear of the other bands, so no split-off energy is given.", "Spins at the valence edge: the band's two branches lie within 1 meV of each other. Near Γ they have no splitting that is linear in k, or one with a coefficient under 0.05 eV Å. The fit gives about 0.011, which is too small to be resolved here.", "Spins at the conduction edge: the band's two branches lie within 1 meV of each other. Near Γ they have no splitting that is linear in k, or one with a coefficient under 0.05 eV Å.", "The remaining notes are on the crystal's structure and ground state.", "In our tests on crystals of molecules, so narrow a gap in r²SCAN+rVV10 was typically 25 to 40% narrower than HSE06's, which may itself be too narrow."]}, "run_times": {"this_property": ["r²SCAN single point, 2 runs (62 atoms): 18 s (20 k-points) and 36 s (72 k-points) on 16 vCPUs (Intel Xeon).", "r²SCAN single point with band energies, 2 runs (62 atoms, 20 k-points): 20 s (bands at 5 k-points) and 50 s (bands at 68 k-points) on 16 vCPUs (Intel Xeon).", "r²SCAN+SOC single point with band energies (62 atoms, 20 k-points, with a search for the band edges over many further k-points): 3.1 min on 16 vCPUs (Intel Xeon).", "Together these used 82 vCPU-minutes."]}}